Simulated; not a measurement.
{"formula": "Cr0.25Mn0.75As", "space_group": "P6_3/mmc", "property": "random alloy", "of": {"alloy": "Cr1-xMnxAs", "x": 0.75}, "method": {"name": "r²SCAN on a special quasirandom cell of 64 atoms, at 0 K and without the entropy of mixing", "program": "The DFT code, and icet 4.0 for the arrangement", "known_error": "We have no test on such alloys, and in our tests on eight alloys of two metals, the mixing energy missed the measured or fitted one by 17 meV per atom on average, and by 48 in Cu–Au."}, "notes": ["In our tests on metals, r²SCAN made strong magnets' moments 14% too large on average, and gave moments to many that have no magnetic order, which can also shift a mixing energy.", "Without a U, r²SCAN's gap in a compound with moments on an open d shell can be several times too narrow, or missing.", "The distances are means over each shared site's 8 nearest atoms.", "r²SCAN puts the magnetic metals Cr, Fe and Co too low in energy beside many of their compounds, so one that has been made can seem unstable, most of all where that element is among its competing phases. In our tests, the formation energies of CoSb, Co₂P, Zr₂Co, HfCo₂, FeGe, FeSi and Cr₃Si lay about 0.1 to 0.2 eV per atom above measured ones, but those of Pt's alloys with Cr or Fe (CrPt₃, FePt, FePt₃ and Fe₃Pt) lay about as far below."], "caution": "Some of these results are doubtful; see the notes after them.", "values": {"mixing_energy_meV_per_atom": 0.3, "interaction_parameter_eV_per_shared_site": 0.003, "formation_energy_eV_per_atom": -0.435, "net_spin_moment_μB_per_atom": 1.78, "mean_sizes_of_spin_moments_in_atomic_spheres_μB": {"Mn": 3.76, "Cr": 3.11, "As": 0.18}, "density_g_per_cm3": 6.17, "volume_Å3_per_atom": 17.37, "volume_above_vegards_law_percent": 1.1, "mean_nearest_neighbour_distances_Å": {"Cr–Cr": 2.94, "Cr–Mn": 2.91, "Cr–As": 2.58, "Mn–Mn": 2.89, "Mn–As": 2.59}}, "structure": {"cell": {"a": 3.719, "c": 5.803}, "sites": [[{"Cr": 0.25, "Mn": 0.75}, "2a", 0, 0, 0], ["As", "2c", "1/3", "2/3", 0.25]], "relaxed_in": "r²SCAN", "starting_structure": "one between the relaxed CrAs and MnAs, both begun in the structure of CrAs, which is a measured one from the Crystallography Open Database"}, "ground_state": {"method": "r²SCAN", "program": "dft", "energy_above_hull_meV_per_atom": 6}, "notes_on_the_results": {"notes": ["By a learned potential, MnAs would distort in this structure and gain 48 meV per atom. Its energy and volume leave that out, while the alloy's cell was free to distort, so the mixing energy may be too low, and the departure from Vegard's law may be the distortion's.", "Among measured and predicted phases the hull is of MnAs (P6_3/mmc) and CrMnAs2 (Pnnm), and lies 6 meV per atom below the end members in this structure, from which the mixing energy is taken.", "The mixing energy takes the end members on the cell's own k-points, and would be 0.5 meV per atom with them on their usual meshes. In our tests on small cells of metals, the k-points left errors of up to 4 meV per atom in the mixing energy.", "The cell's spins were started in the ferromagnetic order that was found for MnAs. Another cell, which was started in CrAs's order, gave a mixing energy of 56.9 meV per atom, at x = 0.75. No other start was tried, so a lower state may exist, and a real alloy's spins may be disordered. The mixing energy is taken from each end member's own lowest state, which for CrAs is antiferromagnetic.", "The structure is the supercell's average, in CrAs's symmetry, and the atoms lie up to 0.04 Å from its sites. A learned potential took the relaxation's first steps, and DFT finished it.", "The formation energy is relative to antiferromagnetic δ-Mn (lower in r²SCAN than its usual form), antiferromagnetic bcc Cr and black As (not its usual form).", "Another structure of this formula, one from OQMD in space group P2/m, is level with the crystal, and has nearly the same volume."]}, "run_times": {"this_property": ["r²SCAN single point, 17 runs (8 atoms, spin-polarised): from 8 s (90 k-points) to 25 s (320 k-points, light settings) on 4 vCPUs (AMD EPYC), summing to 4.8 min.", "r²SCAN single point, 21 runs (spin-polarised): from 7 s (8 atoms, 324 k-points, light settings) to 22 s (16 atoms, 192 k-points, light settings) on 16 vCPUs (AMD EPYC), summing to 5.1 min.", "r²SCAN relaxation, 16 runs (spin-polarised): from 11 s (8 atoms, 300 k-points, 3 steps) to 49 s (16 atoms, 150 k-points, 6 steps) on 16 vCPUs, summing to 6.4 min.", "r²SCAN single point with band energies (4 atoms, 3,240 k-points, bands at 883 k-points, spin-polarised): 25 s on 16 vCPUs (AMD EPYC).", "The learned potential PET-OMat, first guess at the structure, which DFT may not use (8 atoms): 13 s on 4 vCPUs (Intel Xeon).", "r²SCAN single point, 8 runs (8 atoms, spin-polarised): from 6 s (72 k-points) to 15 s (360 k-points, light settings) on 4 vCPUs (AMD EPYC), summing to 97 s.", "r²SCAN single point, 22 runs (spin-polarised): from 8 s (8 atoms, 320 k-points, light settings) to 16 min (64 atoms, 120 k-points) on 16 vCPUs, summing to 29 min.", "r²SCAN relaxation, 9 runs (spin-polarised): from 7 s (8 atoms, 280 k-points, 2 steps) to 8.1 min (64 atoms, 48 k-points, 7 steps) on 16 vCPUs, summing to 17 min.", "r²SCAN single point with band energies (4 atoms, 3,000 k-points, bands at 490 k-points, spin-polarised): 17 s on 16 vCPUs (AMD EPYC).", "The learned potential PET-OMat, relaxations of the shaken end members, with the choice of their supercell (64 atoms): 69 s on 4 vCPUs (Intel Xeon).", "icet and the learned potential PET-OMat, search for a special quasirandom structure, and its relaxation to start DFT from (64 atoms): 41 s on 4 vCPUs (AMD EPYC).", "Together these used 16 vCPU-hours.", "Its runs, timed or not, include those on its pure end members."]}}